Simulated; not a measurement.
{"formula": "Li2NiAlO4", "space_group": "P2/m", "property": "relaxed structure and formation energy", "method": {"name": "r²SCAN+U (U = 2.4 eV on Ni)", "program": "dft", "known_error": "On oxides and halides with a U in our tests, it missed measured formation enthalpies by 0.03 eV per atom and volumes by 1% on average. Its competing phases and elements may have used any of our builds. Put on one zero, their energies agreed within 0.13 meV per atom in nine of ten, but about one magnetic run in fifty ended in another state."}, "notes": ["The hull is built from a list of measured and predicted phases of these elements, in the same method. Most of those were relaxed by a learned potential and then loosely by DFT, which in a few left the potential's cell as it was.", "The energies of the metals with a U, and of O₂, F₂ and Cl₂, each have a shift that is fitted to measured formation enthalpies.", "A label such as Li1 counts that element's sites, in the structure's order.", "The formation energy is relative to bcc Li, Ni's fitted energy, fcc Al and O₂'s fitted energy.", "Its gap is called direct or indirect in the zone of the magnetic cell, which is twice as large as the crystal's primitive cell and folds its bands.", "In our tests on oxides of divalent Mn or Ni, the gap in r²SCAN with a U was mostly too narrow, by up to 1.8 eV.", "r²SCAN+U can choose the wrong magnetic order, or give one to a crystal that really has none."], "values": {"formation_energy_eV_per_atom": -2.279, "energy_above_hull_meV_per_atom": 0, "band_gap_eV": 1.32, "gap_is_direct": false, "least_direct_gap_eV": 1.36, "density_g_per_cm3": 4.14, "volume_Å3_per_atom": 8.19, "magnetic_order": "antiferromagnetic", "kind_of_order_is_decided_in_this_method": true, "net_moment_μB_per_formula_unit": 0.0, "dimensions_of_bonding": 3, "is_polar": false, "nearest_neighbours_Å": {"Ni–O": 1.88, "Al–O": 1.9, "Li–O": 1.98}, "neighbours": {"Li1": "6 O (4 at 2.02 and 2 at 2.15 Å) [LiO₆ octahedron, angles 81 to 99°]", "Li2": "6 O (2 at 1.98 and 4 at 2.16 Å) [LiO₆ octahedron, angles 83 to 97°]", "Li3": "6 O (2 at 2.11, 2 at 2.13 and 2 at 2.14 Å) [LiO₆ octahedron, angles 81 to 98°]", "Ni1": "6 O (4 at 1.88 and 2 at 1.89 Å) [NiO₆ octahedron, angles 85 to 95°]", "Ni2": "6 O (4 at 2.03 and 2 at 2.06 Å) [NiO₆ octahedron, angles 83 to 97°]", "Al": "6 O (4 at 1.90 and 2 at 1.95 Å) [AlO₆ octahedron, angles 83 to 95°]", "O1 and O2": "1 Ni at 1.89 to 2.06 Å, 2 Al at 1.90 to 1.95 Å and 3 Li at 1.98 to 2.15 Å", "O3": "2 Ni at 1.88 and 2.03 Å, 1 Al at 1.90 Å and 3 Li (1 at 2.02, 1 at 2.14 and 1 at 2.16 Å)"}, "shortest_distances_of_other_pairs_Å": {"Li–Li": 2.77, "Al–Al": 2.8, "Ni–Al": 2.81, "Ni–Ni": 2.84, "Li–Ni": 2.86, "Li–Al": 2.87}, "lowest_mixture_of_other_formulas": [{"formula": "LiAlO2", "space_group": "R-3m", "share_of_atoms": 0.5, "formation_energy_eV_per_atom": -3.042, "structure_is_from": "the Materials Project"}, {"formula": "Li2NiO3", "space_group": "C2/m", "share_of_atoms": 0.375, "formation_energy_eV_per_atom": -1.604, "structure_is_from": "the Materials Project"}, {"formula": "NiO", "space_group": "Fm-3m", "share_of_atoms": 0.125, "formation_energy_eV_per_atom": -1.234, "structure_is_from": "the Materials Project"}], "energy_above_that_mixture_meV_per_atom": -2}, "structure": {"cell": {"a": 4.882, "b": 5.677, "c": 5.006, "beta": 109.17}, "sites": [["Li", "1d", 0.5, 0, 0], ["Li", "1e", 0.5, 0.5, 0], ["Li", "2i", 0, 0.2556, 0], ["Ni", "1c", 0, 0, 0.5], ["Ni", "1f", 0, 0.5, 0.5], ["Al", "2l", 0.5, 0.2531, 0.5], ["O", "2m", 0.2556, 0, 0.2877], ["O", "2n", 0.2826, 0.5, 0.2708], ["O", "4o", 0.2491, 0.2319, 0.7193]], "relaxed_in": "r²SCAN+U (U = 2.4 eV on Ni)", "before_relaxation": {"source": "a calculated one from the Alexandria database", "space_group": "P2/m", "cell": {"a": 5.042, "b": 2.81, "c": 5.137, "beta": 111.06}, "sites": [["Li", "1a", 0, 0, 0], ["Li", "1e", 0.5, 0.5, 0], ["Ni", "1f", 0, 0.5, 0.5], ["Al", "1g", 0.5, 0, 0.5], ["O", "2m", 0.2428, 0, 0.7102], ["O", "2n", 0.2772, 0.5, 0.2722]]}}, "notes_on_the_results": {"notes": ["A learned potential took the first steps in at least one of the crystal's relaxations, and DFT finished the one that gave this structure. The crystal may be unstable against a distortion of lower symmetry.", "The starting structure has space group P2/m with 8 atoms in the primitive cell.", "Through their 6 O, Li1 and Li2 each share edges with 6 Li, 2 Ni and 4 Al, and corners with 6 Ni. Through its 6 O, Li3 shares edges with 6 Li, 4 Ni and 2 Al, and corners with 6 Al. Through its 6 O, each Ni shares edges with 6 Li, 2 Ni and 4 Al, and corners with 6 Li. Through its 6 O, Al shares edges with 6 Li, 4 Ni and 2 Al, and corners with 6 Li.", "Another structure of this formula, one built by analogy with a form of Li₂NiCoO₄, in space group C2/m, lies 11 meV per atom above the crystal.", "Occupations of the d shells' natural orbitals, out of 1 for each spin, with U = 2.4 eV on Ni: Ni1, 1.00 × 3, 0.54, 0.53 in both spins; Ni2, majority 1.00 × 2, 0.99 × 3 and minority 1.00 × 2, 0.99, 0.17 × 2.", "The search for the ground state also went on from the structure and moments of another calculation of this crystal, which had ended lower than its usual starts, and whose times aren't counted here. That calculation began from its own structure, in space group P2/m, which may have been a measured one."]}, "run_times": {"relaxation_and_ground_state": ["The learned potential PET-OMat, first guess at the structure, which DFT may not use (8 atoms): 9 s on 4 vCPUs (AMD EPYC).", "r²SCAN+U single point, 16 runs (8 atoms): from 4 s (280 k-points, light settings) to 18 s (588 k-points, spin-polarised) on 4 vCPUs (Intel Xeon), summing to 2.4 min.", "r²SCAN+U single point, 12 runs (spin-polarised): from 7 s (16 atoms, 144 k-points, light settings) to 22 s (32 atoms, 147 k-points) on 16 vCPUs (Intel Xeon), summing to 1.9 min.", "r²SCAN+U search for the lowest filling of the orbitals, 3 runs (8 atoms, spin-polarised, light settings): from 6 s (45 k-points) to 21 s (48 k-points) on 4 vCPUs (Intel Xeon), summing to 34 s.", "r²SCAN+U relaxation, 3 runs (spin-polarised): from 13 s (8 atoms, 280 k-points, 7 steps) to 30 s (32 atoms, 147 k-points, 4 steps) on 16 vCPUs (Intel Xeon), summing to 56 s.", "r²SCAN+U single point, 14 runs (spin-polarised): from 7 s (8 atoms, 384 k-points, light settings) to 1.8 min (32 atoms, 144 k-points) on 16 vCPUs (Intel Xeon), summing to 4.3 min.", "r²SCAN+U relaxation, 6 runs (spin-polarised): from 12 s (32 atoms, 36 k-points, 5 steps) to 92 s (32 atoms, 144 k-points, 14 steps) on 16 vCPUs (Intel Xeon), summing to 3.1 min.", "r²SCAN+U single point (32 atoms, 105 k-points, spin-polarised, light settings): 47 s on 16 vCPUs (Intel Xeon).", "r²SCAN+U single point with band energies (32 atoms, 144 k-points, bands at 92 k-points, spin-polarised): 56 s on 16 vCPUs (Intel Xeon).", "r²SCAN+U single point with band energies, 2 runs (32 atoms, 144 k-points, bands at 15 k-points, spin-polarised): 71 to 84 s each on 4 vCPUs (Intel Xeon).", "Together these used 3.5 vCPU-hours."]}}